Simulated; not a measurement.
{"formula": "Zr3Co2PtAl3", "space_group": "P-62m", "property": "electric field gradients and quadrupole couplings", "method": {"name": "r²SCAN", "program": "dft", "known_error": "These runs use the DFT code's usual PAW data, as the ground state did."}, "notes": ["The gradients are for atoms at rest. Vzz is the tensor's principal value of largest size. A coupling is the size of eQVzz/h, for the isotope's tabulated quadrupole moment Q (Stone, IAEA, INDC(NDS)-0833, 2021).", "Spin–orbit coupling is left out, which can move the gradients at and beside Pt. In our tests it moved some heavy elements' by next to nothing, and Bi's in Bi₂Se₃ by over half.", "We haven't compared a gradient at Pt with measurement, so the known error doesn't cover it.", "The gradients are those of the magnetic state, whose order, uneven filling of the orbitals or slight distortion can give a site a gradient or an asymmetry that the structure's symmetry forbids. Where it makes a site's atoms differ, the largest is given. An NQR line leaves out the hyperfine field of that order, which would split it.", "The remaining notes are on the crystal's structure and ground state.", "r²SCAN puts the magnetic metals Cr, Fe and Co too low in energy beside many of their compounds, so one that has been made can seem unstable, most of all where that element is among its competing phases.", "r²SCAN can give a metal moments that are too large, or that the real one lacks, and can choose the wrong order."], "caution": "Some of these results are doubtful; see the notes after them.", "structure": {"cell": {"a": 7.068, "c": 3.441}, "sites": [["Zr", "3f", 0.4091, 0, 0], ["Co", "2d", "1/3", "2/3", 0.5], ["Pt", "1a", 0, 0, 0], ["Al", "3g", 0.7352, 0, 0.5]], "relaxed_in": "r²SCAN", "starting_structure": "a calculated one from the Open Quantum Materials Database"}, "values": {"sites": {"Zr": {"Vzz_1e21_V_per_m2": 4.4, "asymmetry": 0.68, "isotope": "91Zr", "quadrupole_coupling_size_MHz": 18.7, "highest_NQR_line_MHz": 5.23}, "Co": {"Vzz_1e21_V_per_m2": 9.71, "asymmetry": 0.0, "isotope": "59Co", "quadrupole_coupling_size_MHz": 98.6, "highest_NQR_line_MHz": 21.1}, "Pt": {"Vzz_1e21_V_per_m2": 23.9, "asymmetry": 0.0, "Vzz_axis": "along c"}, "Al": {"Vzz_1e21_V_per_m2": 1.28, "asymmetry": 0.13, "isotope": "27Al", "quadrupole_coupling_size_MHz": 4.55, "highest_NQR_line_MHz": 1.36}}}, "ground_state": {"method": "r²SCAN", "program": "dft", "energy_above_hull_meV_per_atom": 19, "magnetic_order": "antiferromagnetic"}, "notes_on_the_results": {"notes": ["By Löwdin's projections in the DFT code, Pt's d orbitals hold 9.00 electrons, and dxy + dx²−y² − (dxz + dyz)/2 − dz² is −0.05, with z along the axis of Vzz. These counts move charge from anions to cations, so they compare only between sites with like neighbours, and to about 0.03 electron. A positive imbalance makes Vzz more positive, but uneven p orbitals, which aren't counted, often outweigh it.", "The gradient at Pt is what is left of large parts that cancel.", "At Zr, Co and Al, a coarser mesh of k-points may change the gradient by up to a quarter, or by 0.04 × 10²¹ V/m² where it is small."]}, "run_times": {"this_property": ["r²SCAN single point with electric field gradients (9 atoms, 3,456 k-points, spin-polarised): 2.7 min on 16 vCPUs (Intel Xeon).", "r²SCAN single point with electric field gradients on a coarser k-mesh as a check (9 atoms, 1,539 k-points, spin-polarised): 2.2 min on 4 vCPUs (Intel Xeon).", "r²SCAN single point (9 atoms, 686 k-points, spin-polarised): 41 s on 16 vCPUs (AMD EPYC).", "Together these used 63 vCPU-minutes."]}}